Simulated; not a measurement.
{"film": "amorphous GeO₂", "gas": "HF", "method": "Plane-wave PAW DFT in VASP 6.6.1, at Γ, in fixed periodic cells with one neutral molecule or atom of the gas. The learned potential PET-MAD-S 1.6, with D3, proposed the sites and paths, and chose the optimiser's steps. Any structure here was then relaxed on r²SCAN+rVV10's own forces, with a cutoff of 400 eV and VASP's standard PAW datasets for most non-metals. Those settings also gave the vibrations, and leave multiple bonds such as N₂'s about 1% too long. Energies are single points at those structures, with more accurate datasets and a cutoff of 600 eV, in r²SCAN+rVV10, rev-vdW-DF2, PBE0-D3(BJ) and r²SCAN. The last lacks long-range dispersion, and any of them may prefer another site or path than the first's. Spin is assumed to be absent. Energies have no zero-point or thermal term, unless they say so.", "cells": "The film is modelled by 6 periodic cells, with no surface, which were chosen from 11 for a low energy and a wide gap. First the learned potential PET-MAD-S 1.6 quenched them from the melt at a median of about 60 K/ps, with springs to keep hot anions from pairing. r²SCAN, in an earlier build of our DFT code, then aged each by keeping whichever of over 100 local disturbances lowered it, and r²SCAN+rVV10 relaxed it to zero stress. This case tried 5 of them, with their atoms relaxed again in VASP.", "check_against_measurements": "This case has no verdict of its own. r²SCAN+rVV10's medians, with zero-point energy, were compared with measurements by marks that were set beforehand. For He, Ne, H₂, O₂, Ar and N₂ in plain, melt-quenched amorphous SiO₂ they're 0.07 eV from silica glass's heats of solution on average, and five bind too strongly. That passes the mark of 0.1 eV, but is 64% of their mean size, so it shows little more than that they're small. SiO₂ of ordinary density that was built by bond switching does the same.", "known_errors": "These are in r²SCAN+rVV10, with percentages of the values' mean size. A case's cells scatter by 0.12 eV (33%) on average, as a standard deviation, so a median of five is itself rough. In cells of 22 films, nearly all of light elements, eight k-points, relaxing at the final settings, or single points in a second code (our DFT code) each moved the value by at most 0.006 eV (under 2%) on average, as did eight copies of the cell with one molecule, in the learned potential. A harder search from another seed found a site more than 0.05 eV lower in 1 of 30 cells, by 0.38 eV (57% of that one).", "film_alone": {"atoms_in_a_cell": {"Ge": 36, "O": 72}, "density_g_per_cm3": 3.62, "median_gap_at_Γ_eV": {"r²SCAN+rVV10": 3.68, "rev-vdW-DF2": 3.05, "PBE0-D3(BJ)": 5.77, "r²SCAN": 3.72}}, "definitions": "A cell's energy of solution is that of moving one molecule or atom from the vacuum to the lowest site found in that cell, and is negative where it binds. The gas has to stay whole, with no new covalent bond, though it may bind to a metal's ion, and H₂O, NH₃, HF and H₂ to any cation. The potential relaxed it from dozens of starts in each cell, and r²SCAN+rVV10 from the lowest few of those. A real film also has rare sites that cells so small lack, which could hold the first of a gas more tightly. The gas's vibrations are harmonic, with the film held. One whose force constant is negative or under 0.05 eV/Å² is listed as soft, and is raised to that wherever it's used. The film's strain energy is that of its atoms as they stand, with the gas taken away, minus the relaxed film's. Two of the film's atoms count as bonded up to 0.33 Å beyond their covalent radii's sum, but not a metal to a metal, Si or Ge, nor two cations that only share an edge. A bond is listed as broken or made only if their distance also changes by more than 0.5 Å.", "cells_with_a_value": 5, "free_gas_in_r²SCAN+rVV10": {"bonds_Å": [0.929], "wavenumbers_per_cm": [4100]}, "median_energy_of_solution_eV": {"r²SCAN+rVV10": -0.7, "rev-vdW-DF2": -0.53, "PBE0-D3(BJ)": -0.5, "r²SCAN": -0.51}, "methods_with_dispersion_agree": {"on_the_sign": true, "spread_eV": 0.2, "as_a_percent_of_r²SCAN+rVV10's": 29}, "r²SCAN+rVV10's_median_with_the_gas's_zero-point_energy_eV": -0.62, "by_cell": {"cell 1": {"energy_above_the_free_gas_eV": {"r²SCAN+rVV10": -0.7, "rev-vdW-DF2": -0.5, "PBE0-D3(BJ)": -0.46, "r²SCAN": -0.51}, "r²SCAN+rVV10": {"zero-point_energy_above_the_free_gas's_eV": 0.08, "gas's_wavenumbers_per_cm": [140, 200, 290, 810, 1020, 2880], "gas's_bonds_Å": [0.985], "nearest_contacts_Å": "H···O 1.50, H···O 2.29, F···O 2.65, H···Ge 2.70, F···O 2.72, F···Ge 2.73", "gas's_Bader_charge": -0.06, "from_its_centre_to_the_untouched_film's_nearest_atom_Å": 2.43, "film's_largest_move_Å": "O 0.36", "film's_strain_energy_eV": 0.2, "film's_bonds_changed": "none", "gas's_atoms_from_its_centre_Å": "F 0.04 0.02 -0.02; H -0.72 -0.43 0.40", "film's_atoms_within_4_Å_of_that_centre": "O -1.74 -1.08 1.31; O -2.36 0.51 -0.90; O 1.99 -0.51 -1.74; O 2.48 -0.46 1.07; Ge 0.55 -0.25 -2.69; Ge -1.45 1.89 -1.43; O -0.25 1.29 -2.56; O -0.77 2.80 -0.11; Ge 1.69 0.33 2.39; O 1.13 1.92 1.93; O -0.41 -1.70 -2.46; Ge 0.84 2.92 0.53; O 0.44 -0.74 2.97; Ge -1.29 -0.80 3.01; O 2.11 2.68 -0.66; Ge -2.88 -2.24 0.59; O 0.52 -3.60 0.99; O -1.96 -3.28 -0.45"}}, "cell 2": {"energy_above_the_free_gas_eV": {"r²SCAN+rVV10": -0.71, "rev-vdW-DF2": -0.59, "PBE0-D3(BJ)": -0.55, "r²SCAN": -0.57}, "r²SCAN+rVV10": {"zero-point_energy_above_the_free_gas's_eV": 0.07, "gas's_wavenumbers_per_cm": [150, 220, 340, 960, 990, 2600], "gas's_bonds_Å": [1.001], "nearest_contacts_Å": "H···O 1.45, F···Ge 2.15, F···O 2.59, F···O 2.59, F···O 2.63, H···Ge 2.80", "gas's_Bader_charge": -0.02, "from_its_centre_to_the_untouched_film's_nearest_atom_Å": 2.4, "film's_largest_move_Å": "Ge 0.35", "film's_strain_energy_eV": 0.44, "film's_bonds_changed": "none", "gas's_atoms_from_its_centre_Å": "F -0.01 0.02 -0.05; H 0.12 -0.40 0.85", "film's_atoms_within_4_Å_of_that_centre": "Ge 1.21 1.68 -0.65; O 0.31 -1.10 2.11; O 2.29 1.03 0.60; O -0.24 2.59 -0.24; O 1.06 0.94 -2.27; O -0.17 -3.25 -0.49; Ge 1.71 -2.26 2.22; O -2.69 -2.41 0.26; O 2.24 -2.96 0.73; Ge -0.18 -0.55 3.75; O 2.15 3.18 -1.07"}}, "cell 3": {"energy_above_the_free_gas_eV": {"r²SCAN+rVV10": -0.64, "rev-vdW-DF2": -0.51, "PBE0-D3(BJ)": -0.44, "r²SCAN": -0.47}, "r²SCAN+rVV10": {"zero-point_energy_above_the_free_gas's_eV": 0.08, "gas's_wavenumbers_per_cm": [150, 170, 240, 700, 970, 3160], "gas's_bonds_Å": [0.971], "nearest_contacts_Å": "H···O 1.59, F···Ge 2.54, H···O 2.64, F···O 2.65, H···Ge 2.67, F···O 2.80", "gas's_Bader_charge": -0.04, "from_its_centre_to_the_untouched_film's_nearest_atom_Å": 2.54, "film's_largest_move_Å": "O 0.35", "film's_strain_energy_eV": 0.17, "film's_bonds_changed": "none", "gas's_atoms_from_its_centre_Å": "F -0.01 -0.05 0.00; H 0.23 0.89 -0.03", "film's_atoms_within_4_Å_of_that_centre": "O 0.45 2.46 0.16; Ge 0.46 -1.29 -2.16; O -0.41 0.17 -2.60; O 2.03 -1.32 -1.42; O 2.68 0.36 0.79; O -0.54 -2.47 -1.34; Ge 2.57 -1.29 0.25; O 1.68 -1.90 1.62; Ge -0.58 2.91 1.52; O -1.07 -2.89 1.47; O -2.20 2.48 1.04; O 0.08 2.10 2.94; Ge 0.48 -2.93 2.30; O -1.73 2.82 -1.77; Ge 1.57 3.46 -0.79; O -2.97 -1.23 -2.18; O 2.88 2.38 -1.22; Ge -2.17 -2.75 -1.90"}}, "cell 4": {"energy_above_the_free_gas_eV": {"r²SCAN+rVV10": -0.79, "rev-vdW-DF2": -0.65, "PBE0-D3(BJ)": -0.61, "r²SCAN": -0.64}, "r²SCAN+rVV10": {"zero-point_energy_above_the_free_gas's_eV": 0.07, "gas's_wavenumbers_per_cm": [110, 160, 220, 640, 730, 3280], "gas's_bonds_Å": [0.967], "nearest_contacts_Å": "H···O 1.72, F···Ge 2.34, H···O 2.37, F···O 2.80, F···O 2.80, F···O 2.83", "gas's_Bader_charge": -0.02, "from_its_centre_to_the_untouched_film's_nearest_atom_Å": 2.63, "film's_largest_move_Å": "Ge 0.28", "film's_strain_energy_eV": 0.26, "film's_bonds_changed": "none", "gas's_atoms_from_its_centre_Å": "F -0.02 -0.03 0.03; H 0.41 0.53 -0.62", "film's_atoms_within_4_Å_of_that_centre": "Ge 0.43 -1.91 1.35; O 0.52 1.81 -1.78; O 2.67 0.87 0.02; O 0.24 -2.81 -0.14; O 1.76 -0.99 2.01; O -1.00 -1.49 2.22; Ge 2.94 0.23 1.63; O 1.96 -1.88 -2.06; O -1.50 3.07 -0.36; Ge -1.05 2.62 -1.98; O -2.42 -1.91 -1.62; O -1.81 0.99 3.03; O -2.10 1.48 -2.83; Ge -1.38 -0.57 3.66"}}, "cell 5": {"energy_above_the_free_gas_eV": {"r²SCAN+rVV10": -0.66, "rev-vdW-DF2": -0.53, "PBE0-D3(BJ)": -0.5, "r²SCAN": -0.5}, "r²SCAN+rVV10": {"zero-point_energy_above_the_free_gas's_eV": 0.08, "gas's_wavenumbers_per_cm": [110, 170, 230, 760, 920, 3170], "gas's_bonds_Å": [0.97], "nearest_contacts_Å": "H···O 1.61, H···O 2.34, F···Ge 2.54, F···O 2.83, H···Ge 2.84, F···O 2.84", "gas's_Bader_charge": -0.03, "from_its_centre_to_the_untouched_film's_nearest_atom_Å": 2.44, "film's_largest_move_Å": "O 0.23", "film's_strain_energy_eV": 0.21, "film's_bonds_changed": "none", "gas's_atoms_from_its_centre_Å": "F -0.04 0.03 0.00; H 0.72 -0.57 -0.07", "film's_atoms_within_4_Å_of_that_centre": "O 1.97 -1.59 -0.14; O 1.76 0.38 1.79; Ge 0.35 1.36 2.14; O -1.17 0.58 2.54; O -1.14 2.17 -1.52; O 0.12 2.73 1.05; Ge 0.19 2.93 -0.70; O 1.68 2.19 -1.27; O -1.38 -2.42 -1.86; Ge 2.59 -2.04 1.48; O -1.28 0.18 -3.38; O 1.21 -2.33 2.49; O -3.30 0.34 -1.54; Ge 2.74 -1.93 -1.73; Ge -2.86 2.07 -1.58; O 1.39 -2.58 -2.62"}}}, "run_times": ["r²SCAN+rVV10 relaxation and vibrations of the free gas, in VASP (2 atoms): 341 s on 16 vCPUs (Intel Xeon).", "single points in r²SCAN+rVV10, then rev-vdW-DF2, then r²SCAN, then PBE0-D3(BJ), in VASP, 16 runs (2 to 110 atoms): 238 to 7,633 s each on 16 vCPUs (AMD EPYC, Intel Xeon).", "r²SCAN+rVV10 relaxation of the film alone, in VASP, 9 runs (108 atoms): 609 to 3,121 s each on 16 vCPUs (AMD EPYC, Intel Xeon).", "the search for sites and paths with the learned potential PET-MAD-S 1.6, 5 runs (110 atoms): 2,753 to 8,238 s each on 16 vCPUs (AMD EPYC, Intel Xeon).", "r²SCAN+rVV10 relaxation of the gas at a site, in VASP, 20 runs (110 atoms): 315 to 2,315 s each on 16 vCPUs (AMD EPYC, Intel Xeon).", "r²SCAN+rVV10 search for the saddle at a top, in VASP, 56 runs (110 atoms): 723 to 11,917 s each on 16 vCPUs (AMD EPYC, Intel Xeon).", "r²SCAN+rVV10 relaxations from both sides of the highest top, in VASP, 5 runs (110 atoms): 1,464 to 3,609 s each on 16 vCPUs (AMD EPYC, Intel Xeon).", "single points in r²SCAN+rVV10, in VASP, 10 runs (108 atoms): 579 to 1,401 s each on 16 vCPUs (AMD EPYC, Intel Xeon).", "r²SCAN+rVV10 vibrations of the gas in the held film, in VASP, 10 runs (110 atoms): 1,403 to 2,554 s each on 16 vCPUs (AMD EPYC, Intel Xeon)."]}